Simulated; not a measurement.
{"formula": "PrAs", "space_group": "Fm-3m", "property": "plasma frequency and Fermi velocity", "method": {"name": "r²SCAN+rVV10", "program": "Our DFT code and BoltzTraP2 26.3.1", "known_error": "In our tests on 28 metals, its plasma frequencies missed the measured ones by 13% in the median and were mostly too high, most of all in the magnets Fe and FeSn, at 1.7 and 2.6 times the measured."}, "notes": ["BoltzTraP2 interpolated the bands from 752 irreducible k-points. The sums over the Fermi surface are at 300 K, without spin–orbit coupling. The plasma frequency is Drude's, unscreened. All electrons are taken to have one mean free path λ, which isn't calculated. Correlations that make electrons heavier are left out.", "The remaining notes are on the crystal's structure and ground state.", "Pr is calculated as trivalent, with its 4f electrons held in the core, so their moment and levels are left out. Its PAW file is pslibrary's, regenerated with an added f projector that was set by agreement with VASP."], "values": {"plasma_frequency_eV": 1.88, "rms_fermi_velocity_1e5_m_per_s": 6.62, "resistivity_times_mean_free_path_1e-16_ohm_m2": 93.4}, "structure": {"cell": {"a": 6.068}, "sites": [["Pr", "4a", 0, 0, 0], ["As", "4b", 0.5, 0.5, 0.5]], "relaxed_in": "r²SCAN+rVV10", "starting_structure": "a measured one from the Crystallography Open Database"}, "ground_state": {"method": "r²SCAN+rVV10", "program": "our DFT code", "energy_above_hull_meV_per_atom": 0, "magnetic_order_without_4f_moments": "none"}, "notes_on_the_results": {"notes": ["On their own k-mesh, these sums have 0.087 states per eV and atom at the Fermi level."]}, "run_times": {"this_property": ["Our DFT code, r²SCAN+rVV10 single point with band energies, 7 runs (2 atoms, 9×9×9 k-mesh): from 5 s (bands at 56 k-points) to 9 s (bands at 320 k-points) on 4 vCPUs (AMD EPYC), summing to 48 s.", "BoltzTraP2, band interpolation and Boltzmann transport, 4 runs (2 atoms, 4 bands): from 7 s (56 irreducible k-points) to 16 s (752 irreducible k-points) on 4 vCPUs (AMD EPYC), summing to 40 s.", "Together these used 5.9 vCPU-minutes."]}}